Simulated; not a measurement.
{"formula": "NbV2", "space_group": "Fd-3m", "property": "Bader charges", "method": {"name": "r²SCAN, with Bader's analysis of the density", "program": "our DFT code", "known_error": "In our tests on over 100 crystals, our DFT code's and VASP's mean charges of an element differed by 0.01 e in the median, and by about 0.3 e at most, in perchlorates, where our DFT code's match a calculation with all the electrons."}, "notes": ["A Bader charge is not an oxidation state: in a salt it's usually smaller, and in an alloy it also counts how the atoms share the space.", "Our own script averages the atoms' charges, and gives any maximum of the density on a bond between two like atoms of a non-metal or metalloid to those atoms.", "Electrons between the atoms, as in an electride, count as an atom's unless the density has a maximum there."], "values": {"mean_charges_e": {"Nb": 0.37, "V": -0.19}, "mean_basin_volumes_Å3": {"Nb": 17.3, "V": 14.0}}, "structure": {"origin_choice": 2, "cell": {"a": 7.127}, "sites": [["Nb", "8a", 0.125, 0.125, 0.125], ["V", "16d", 0.5, 0.5, 0.5]], "relaxed_in": "r²SCAN", "starting_structure": "a calculated one, made by putting other elements into a structure from the Materials Project or the Crystallography Open Database and relaxing it with the learned potential PET-OMat"}, "ground_state": {"method": "r²SCAN", "program": "our DFT code", "energy_above_hull_meV_per_atom": 14, "magnetic_order": "none"}, "notes_on_the_results": {"notes": ["The remaining notes are on the crystal's structure and ground state.", "The crystal lies 14 meV per atom above another structure of this formula, one built by analogy in space group P6_3/mmc."]}, "run_times": {"this_property": ["Our DFT code, r²SCAN single point with Bader charges (6 atoms, 1,024 k-points): 10 s on 4 vCPUs (AMD EPYC)."]}}